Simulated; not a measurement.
{"formula": "PtS2", "space_group": "P-3m1", "property": "point defect", "of": {"defect": "interstitial H"}, "method": {"name": "HSE06 supercell at one k-point, with the atoms held where r²SCAN+rVV10 left them after a search in PBEsol, and corrected for its size", "program": "VASP 6.6.1, with our DFT code for the band gap and the permittivities, our DFT code for the step to the valence-band top, and pydefect 0.10.1 for the correction", "known_error": "Hydrogen's levels were 0.09 eV from measured ones on average in eight semiconductors. Any check of this hybrid's levels against measurement, here or in the notes, used r²SCAN's step from the supercell's highest filled level to the valence-band top. None was repeated with the hybrid's own step, which is used here. That step is calculated in our DFT code, and is taken to be the same in VASP."}, "notes": ["Charges from +1 to −1 were calculated, in a supercell of 54 atoms whose images lie 10.7 Å apart. There, at one mean-value k-point, away from Γ, VASP relaxed eleven defect structures with PBEsol, and then, with r²SCAN+rVV10, the best at each charge that the defect held. A relaxation stops, often at its first step in the second functional, once it is predicted to gain under 4 meV more in the first or 8 meV in the second, and that gain is counted. One that runs out of steps may have up to 50 meV left. The size correction (after Kumagai and Oba) uses a static permittivity of 9.9 to 19.4 by axis.", "Only the nearest neighbours are listed, so longer bonds may be left out."], "caution": "The crystal's structure or ground state is in some doubt; see the notes after the results.", "values": {"host_band_gap_eV": 1.22, "stable_charges": [1, -1], "further_charges_may_be_stable": true, "transition_levels": [{"charges": "+1/-1", "above_valence_band_eV": 0.9, "below_conduction_band_eV": 0.32}]}, "structure": {"cell": {"a": 3.552, "c": 5.127}, "sites": [["Pt", "1a", 0, 0, 0], ["S", "2d", "1/3", "2/3", 0.2391]], "relaxed_in": "r²SCAN+rVV10", "starting_structure": "a measured one from the Crystallography Open Database"}, "ground_state": {"method": "r²SCAN+rVV10", "program": "our DFT code", "energy_above_hull_meV_per_atom": 0, "magnetic_order": "none"}, "notes_on_the_results": {"notes": ["VASP then ran HSE06 on three of the defect's structures and on the perfect cell, with the atoms held. Those are the states that were stable in r²SCAN or might become so, and the hybrid hasn't tested any other charge. The valence-band top is the perfect cell's highest level, moved by HSE06's own step from its k-point to the true top, and the gap of 1.2 eV is HSE06's by our DFT code. These values leave out spin–orbit coupling, which widens the ground state's gap by 0.05 eV. The step from the perfect cell's highest filled level to the valence-band top is 0.23 eV, by two HSE06 runs in our DFT code on r²SCAN+rVV10's structures: the perfect supercell at its one k-point, and the crystal's own cell on a k-mesh. Having only one k-point shifts that level, usually downwards through the exact exchange, and counting the step from it cancels that error.", "As the Fermi level rises through the gap, the defect's charge goes from +1 to −1. (+1/−1) lies 0.90 eV above the valence-band top and 0.32 eV below the conduction-band bottom. It takes more than one electron at once, but there the charge 0 lies 0.08 eV higher, so near that a negative U isn't shown.", "Counting from the valence-band top, the study from r²SCAN+rVV10's energies, in the same gap, has (+1/−1) at 0.84 eV.", "At a charge of +1, it has 1 S at 1.36 Å. At a charge of −1, it has 1 S at 1.53 Å and 1 Pt at 1.67 Å.", "The remaining notes are on the crystal's structure and ground state.", "At its size, the gap in r²SCAN+rVV10 is typically 20 to 40% too narrow, by our tests, and can be under half the real one."]}, "run_times": {"this_property": ["Our DFT code, r²SCAN single point, 2 runs (3 atoms): 2 s (240 k-points) and 7 s (864 k-points) on 4 vCPUs (Intel Xeon).", "Our DFT code, r²SCAN single point with band energies, 4 runs (3 atoms): from 2 s (384 k-points, bands at 4 k-points) to 11 s (450 k-points, bands at 232 k-points) on 4 vCPUs, summing to 23 s.", "Our DFT code, HSE06 single point with band energies (3 atoms, 288 k-points, bands at 3 k-points): 16 s on 16 vCPUs (AMD EPYC).", "Our DFT code, HSE06 single point (3 atoms, 288 k-points): 7 s on 16 vCPUs (AMD EPYC).", "Our DFT code, r²SCAN DFPT Γ-point phonons, permittivity and Born charges with their ground state (3 atoms, 450 k-points, 576-point k-mesh for the field's response in a reduced basis): 79 s on 4 vCPUs (AMD EPYC).", "pydefect, finite-size charge corrections, 13 runs: 2 to 3 s each on 4 vCPUs, summing to 29 s.", "Our DFT code, HSE06 single point of the perfect supercell for the step to the valence-band top (54 atoms, 1 k-point): 14 s on 16 vCPUs (Intel Xeon).", "Our DFT code, HSE06 single point with band edges for the step to the valence-band top (3 atoms, 320 k-points): 16 s on 16 vCPUs (Intel Xeon).", "Its runs, timed or not, include those on the perfect crystal, and the semilocal search for the defect's structures."]}}